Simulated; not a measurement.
{"formula": "Cs3YF7", "space_group": "Cm", "property": "effective masses", "method": {"name": "r²SCAN without spin–orbit coupling or phonons, as the bare bands' conductivity masses, averaged over each edge's carriers at 300 K", "program": "The DFT code and BoltzTraP2 26.3.1"}, "notes": ["A carrier's mass is the harmonic mean over directions.", "The distance to the next band is the least at one k-point, among the states within 0.1 eV of the edge.", "A density-of-states mass is that of one band with both spins which would hold as many carriers.", "The moments are held in their order, which a real crystal may have lost at 300 K. Another order, even of nearly the same energy, can halve or double a heavy mass.", "Values are capped at 50 mₑ. A heavier mass is only rough, and the interpolation's noise can make it far too light.", "Coordinates of k are in the reciprocal axes of the conventional cell.", "The remaining notes are on the crystal's structure and ground state.", "Where the moments lie on non-metals, the gap in r²SCAN can be far narrower than a hybrid functional's.", "r²SCAN can choose the wrong magnetic order, or give one to a crystal that really has none."], "caution": "Some of these results are doubtful; see the notes after them.", "values": {"electron_mass_mₑ": 7.2, "electron_masses_by_direction_mₑ": {"at 20° from a": 5.6, "along b": 6.1, "at 20° from the normal to the ab plane": 13}, "electron_density_of_states_mass_mₑ": 3.3, "effective_density_of_conduction_states_at_300_K_per_cm3": 1.5e+20, "conduction_bottom_at": "zone-boundary point k = (0, 1, 0)", "distance_to_the_next_conduction_band_of_its_spin_eV": "over 5", "distance_to_the_conduction_bottom_of_the_other_spin_eV": "over 5", "hole_mass_mₑ": 7.0, "hole_masses_by_direction_mₑ": {"along b": 2.6, "at 9° from the normal to the ab plane": 22, "at 9° from a": "over 50"}, "hole_density_of_states_mass_mₑ": 8.8, "effective_density_of_valence_states_at_300_K_per_cm3": 6.6e+20, "valence_top_at": "zone-boundary point k = (0, 1, 0)", "distance_to_the_next_valence_band_of_its_spin_eV": 0.11, "distance_to_the_valence_top_of_the_other_spin_eV": 0.02}, "structure": {"cell": {"a": 9.814, "b": 10.204, "c": 6.702, "beta": 132.02}, "sites": [["Cs", "2a", 0, 0, 0], ["Cs", "4b", 0.0317, 0.2624, 0.531], ["Y", "2a", 0.4762, 0, 0.9759], ["F", "2a", 0.2066, 0, 0.5763], ["F", "2a", 0.3591, 0, 0.1586], ["F", "2a", 0.6433, 0, 0.872], ["F", "4b", 0.2317, 0.405, 0.3938], ["F", "4b", 0.4422, 0.2131, 0.9168]], "relaxed_in": "r²SCAN", "starting_structure": "a calculated one from the Alexandria database"}, "ground_state": {"method": "r²SCAN", "program": "dft", "energy_above_hull_meV_per_atom": 25, "magnetic_order": "ferromagnetic", "kind_of_order_is_decided_in_this_method": false}, "notes_on_the_results": {"notes": ["Electrons, whose edge lies at the zone-boundary point k = (0, 1, 0): 5.61 mₑ at 20° from a, 6.14 along b and 13.1 at 20° from the normal to the ab plane, with a harmonic mean of 7.19. Their density-of-states mass, that of one band with both spins which would hold as many carriers as all their valleys do, is 3.34 mₑ. At the edge's own wavevector, the next band of its spin lies 7.03 eV higher. Among the states within 0.1 eV of the edge, that vertical distance falls to about 6.16 eV. The other spin's edge lies about 5.74 eV higher.", "Holes, whose edge lies at the zone-boundary point k = (0, 1, 0): 2.63 mₑ along b, 21.5 at 9° from the normal to the ab plane and 270 at 9° from a, with a harmonic mean of 6.97. Their density-of-states mass, that of one band with both spins which would hold as many carriers as all their valleys do, is 8.82 mₑ. At the edge's own wavevector, the next band of its spin lies 0.20 eV lower. Among the states within 0.1 eV of the edge, that vertical distance falls to about 0.11 eV. The other spin's edge lies about 0.02 eV lower.", "The gap of these bands, 1.26 eV, is well under HSE06's, 3.00, so their edges may be other states than the real ones, or have other shapes.", "The remaining notes are on the crystal's structure and ground state.", "The magnetic order is undecided, since the lowest states are too close to rank with confidence.", "The gap depends on the order: in r²SCAN and on the same k-points, another state, with opposed spins and no net moment, has a gap that is 0.06 eV wider."], "on_the_method": {"known_error": "We have no test on magnets or on bands as narrow as its electrons' and holes', whose masses depend strongly on the functional, and whose real carriers often hop as small polarons."}}, "run_times": {"this_property": ["r²SCAN single point with band energies, 4 runs (11 atoms, 192 k-points, spin-polarised): from 22 s (bands at 63 k-points) to 1.7 min (bands at 320 k-points) on 16 vCPUs, summing to 3.5 min.", "BoltzTraP2, band interpolation and Boltzmann transport (11 atoms, 15 bands, 319 irreducible k-points): 7 s on 4 vCPUs (Intel Xeon).", "Together these used 57 vCPU-minutes."]}}